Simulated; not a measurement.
{"formula": "Y2PtGa2", "space_group": "C2/m", "property": "relaxed structure and formation energy", "method": {"name": "r²SCAN", "program": "dft", "known_error": "On alloys and other crystals with few anions or none in our tests, it missed measured formation enthalpies by 0.05 eV per atom and volumes by 1.5% on average. Its competing phases and elements may have used any of our builds. Put on one zero, their energies agreed within 0.13 meV per atom in nine of ten, but about one magnetic run in fifty ended in another state."}, "notes": ["A learned potential took the relaxation's first steps, and DFT finished it. No distortion of lower symmetry was looked for, except any that an order of spins or orbitals brings, so the crystal may be unstable against one.", "The values with spin–orbit coupling rest on a further run, with no atom moved. All the others leave it out.", "The hull is built from a list of measured and predicted phases of these elements, in the same method. Most of those were relaxed by a learned potential and then loosely by DFT, which in a few left the potential's cell as it was.", "In our tests the cohesive energies of 22 transition metals missed by 0.4 eV per atom on average, and a compound carries its elements' errors in proportion.", "The states at the Fermi level are averaged over about 0.1 eV.", "A label such as Y1 counts that element's sites, in the structure's order.", "The formation energy is relative to hcp Y (ferromagnetic in r²SCAN, unlike the real metal; the moments lower that metal by about 40 meV per Y atom), fcc Pt and α-Ga.", "Our list of phases has no other structure of this formula, so none was compared."], "structure": {"cell": {"a": 10.609, "b": 4.311, "c": 10.482, "beta": 116.99}, "sites": [["Y", "4i", 0.0088, 0, 0.329], ["Y", "4i", 0.1878, 0, 0.1169], ["Pt", "4i", 0.2741, 0, 0.662], ["Ga", "4i", 0.3543, 0, 0.4472], ["Ga", "4i", 0.4761, 0, 0.1111]], "relaxed_in": "r²SCAN", "before_relaxation": {"source": "a calculated one from the Alexandria database", "space_group": "C2/m", "cell": {"a": 10.666, "b": 4.325, "c": 10.535, "beta": 116.88}, "sites": [["Y", "4i", 0.0068, 0, 0.328], ["Y", "4i", 0.1882, 0, 0.1175], ["Pt", "4i", 0.2753, 0, 0.6634], ["Ga", "4i", 0.3549, 0, 0.448], ["Ga", "4i", 0.4744, 0, 0.1111]]}}, "values": {"formation_energy_eV_per_atom": -1.012, "energy_above_hull_meV_per_atom": 16, "cohesive_energy_eV_per_atom": 4.93, "band_gap_eV": 0.0, "states_at_fermi_level_per_eV_per_atom": 0.43, "unenhanced_sommerfeld_coefficient_mJ_per_K2_per_mol_of_atoms": 1.02, "density_g_per_cm3": 7.97, "volume_Å3_per_atom": 21.36, "magnetic_order": "none", "formation_energy_with_spin_orbit_eV_per_atom": -1.007, "band_gap_with_spin_orbit_eV": 0.0, "states_at_fermi_level_with_spin_orbit_per_eV_per_atom": 0.45, "dimensions_of_bonding": 3, "is_polar": false, "nearest_neighbours_Å": {"Pt–Ga": 2.53, "Ga–Ga": 2.6, "Y–Ga": 3.03, "Y–Pt": 3.05}, "neighbours": {"Y1": "7 Ga at 3.03 to 3.29 Å, 4 Pt (1 at 3.05, 2 at 3.12 and 1 at 3.34 Å) and 4 Y (1 at 3.52, 1 at 3.67 and 2 at 3.78 Å)", "Y2": "2 Pt at 3.05 Å, 6 Ga (4 at 3.09 and 2 at 3.10 Å) and 4 Y (1 at 3.52, 1 at 3.61 and 2 at 3.78 Å)", "Pt": "4 Ga (2 at 2.53, 1 at 2.64 and 1 at 2.74 Å) and 6 Y (3 at 3.05, 2 at 3.12 and 1 at 3.34 Å)", "Ga1": "3 Pt (2 at 2.53 and 1 at 2.74 Å), 1 Ga at 2.77 Å and 6 Y at 3.03 to 3.29 Å", "Ga2": "1 Ga at 2.60 Å, 1 Pt at 2.64 Å (Ga–Ga–Pt 106°) and 7 Y (2 at 3.04, 3 at 3.09 and 2 at 3.10 Å)"}, "shortest_distances_of_other_pairs_Å": {"Pt–Pt": 3.86}, "lowest_mixture_of_other_formulas": [{"formula": "YPtGa", "space_group": "Pnma", "share_of_atoms": 0.6, "formation_energy_eV_per_atom": -1.203, "structure_is_from": "the Materials Project"}, {"formula": "YGa", "space_group": "Cmcm", "share_of_atoms": 0.4, "formation_energy_eV_per_atom": -0.764, "structure_is_from": "the Materials Project"}], "energy_above_that_mixture_meV_per_atom": 16}, "notes_on_the_results": {"notes": ["The relaxed crystal is itself among the listed phases, one from Alexandria.", "No lower state came from starting with parallel spins."]}, "run_times": {"relaxation_and_ground_state": ["The learned potential PET-MAD, first guess at the structure, which DFT may not use (10 atoms): 14 s on 4 vCPUs (AMD EPYC).", "r²SCAN single point, 2 runs (10 atoms): 14 s (192 k-points, light settings) and 17 s (48 k-points, spin-polarised) on 4 vCPUs (AMD EPYC).", "r²SCAN single point, 3 runs (10 atoms): from 9 s (192 k-points, spin-polarised, light settings) to 14 s (480 k-points) on 16 vCPUs (AMD EPYC), summing to 35 s.", "r²SCAN relaxation (10 atoms, 200 k-points, 6 steps): 10 s on 16 vCPUs (AMD EPYC).", "r²SCAN single point with band energies (10 atoms, 240 k-points, bands at 283 k-points): 21 s on 16 vCPUs (AMD EPYC).", "r²SCAN single point with density of states (10 atoms, 100 k-points, 800-point k-mesh for the density of states): 16 s on 16 vCPUs (AMD EPYC).", "r²SCAN+SOC single point with density of states (10 atoms, 100 k-points, 800-point k-mesh for the density of states): 42 s on 16 vCPUs (AMD EPYC).", "Together these used 36 vCPU-minutes."]}}